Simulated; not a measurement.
{"formula": "HfTeO5", "space_group": "C2/c", "property": "surface energy and band edges", "of": {"face": "(1 1 0)", "terminations": ["half a plane of O, with O at 0.55 Å and 2 Te at 1.05 Å beneath it as cut", "half a plane of O, with O at 0.22 Å and O at 0.36 Å beneath it as cut"]}, "method": {"name": "r²SCAN on a slab", "program": "dft"}, "notes": ["The cut leaves half of one plane on each side, and a face that ends in a whole plane can have very different values.", "The cut breaks 9.7 Te–O (1.86 to 1.91 Å) and 4.1 Hf–O (1.99 to 2.22 Å) bonds per nm², for the two new faces together.", "The slab's two sides differ, so its energy and stress are their means, and any pair of numbers is in the order of the terminations.", "The slab is bare and stoichiometric. A learned potential (PET-OMat) chose its cut.", "The values leave out spin–orbit coupling.", "The remaining notes are on the crystal's structure and ground state.", "The gap in r²SCAN is typically 20 to 30% too narrow, by our tests."], "caution": "Some of these results are doubtful; see the notes after them.", "structure": {"cell": {"a": 8.514, "b": 6.193, "c": 7.339, "beta": 115.41}, "sites": [["Hf", "4e", 0, 0.4636, 0.25], ["Te", "4a", 0, 0, 0], ["O", "4e", 0, 0.1047, 0.25], ["O", "8f", 0.0122, 0.3045, 0.966], ["O", "8f", 0.2409, 0.023, 0.6256]], "relaxed_in": "r²SCAN", "starting_structure": "a calculated one from the Alexandria database", "slab": {"atoms": 140, "thickness_A": 24.1, "surface_cell": {"a": 5.26, "b": 13.77, "gamma": 90.7}}}, "values": {"mean_surface_energy_J_per_m2": null, "ionisation_energy_eV": null, "electron_affinity_eV": null}, "ground_state": {"method": "r²SCAN", "program": "dft", "energy_above_hull_meV_per_atom": 0, "magnetic_order": "none"}, "notes_on_the_results": {"notes": ["As cut, the slab has an electric field inside, from a polar cut or from charge that passes between its sides, and it wasn't relaxed. Another termination of this face needn't have one. Such a field tilts a slab's levels, and makes its energy depend on its thickness. So its figures are unreliable, and none is given as a value."], "on_the_method": {"known_error": "None applies, since it gives no value."}}, "run_times": {"this_property": ["The learned potential PET-OMat, first guess at the structure, which DFT may not use (14 atoms): 7 s on 4 vCPUs (AMD EPYC).", "The learned potential PET-OMat, screening and relaxations of candidate slabs, 3 runs (at most 128 atoms): from 3.5 min (1 face) to 18 min (16 faces) on 16 vCPUs (AMD EPYC), summing to 25 min.", "r²SCAN relaxation in a fixed cell, 2 runs (56 atoms, 8 k-points, cell with vacuum): 81 s (8 steps) and 5.5 min (11 steps) on 4 vCPUs.", "r²SCAN single point, 3 runs: from 8 s (14 atoms, 64 k-points) to 44 s (56 atoms, 8 k-points, cell with vacuum) on 4 vCPUs, summing to 68 s.", "r²SCAN single point, 2 runs: 21 s (56 atoms, 8 k-points, cell with vacuum) and 98 s (28 atoms, 616 k-points) on 16 vCPUs (AMD EPYC).", "r²SCAN relaxation in a fixed cell, 4 runs (cell with vacuum): from 51 s (42 atoms, 12 k-points, 9 steps) to 1.7 min (70 atoms, 12 k-points, 9 steps) on 16 vCPUs (AMD EPYC), summing to 4.8 min.", "r²SCAN single point, 12 runs: from 11 s (42 atoms, 6 k-points, cell with vacuum) to 12 min (140 atoms, 44 k-points, cell with vacuum) on 16 vCPUs (AMD EPYC), summing to 23 min.", "r²SCAN single point, 2 runs: 13 s (14 atoms, 60 k-points) and 29 s (28 atoms, 40 k-points) on 4 vCPUs (AMD EPYC).", "r²SCAN single point with band energies, 3 runs (cell with vacuum): from 81 s to 87 s (both of those: 84 atoms, 8 k-points, bands at 22 k-points) on 16 vCPUs (AMD EPYC), summing to 4.2 min.", "r²SCAN single point with band energies, 2 runs (14 atoms, bands at 1 k-point): 7 s (45 k-points) and 9 s (63 k-points) on 4 vCPUs (AMD EPYC).", "HSE06 single point with band energies (14 atoms, 63 k-points, bands at 3 k-points): 21 s on 16 vCPUs (AMD EPYC).", "HSE06 single point, 3 runs (6 k-points, cell with vacuum): from 51 s (42 atoms) to 2.4 min (56 atoms) on 16 vCPUs (AMD EPYC), summing to 5.2 min.", "Together these used 18 vCPU-hours.", "These runs were for 4 cuts of its faces together."]}}